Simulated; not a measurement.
{"formula": "KMnH2Cl8", "space_group": "P-1", "property": "magnetic ground state among collinear orders", "method": {"name": "r²SCAN+U+rVV10 (U = 1.7 eV on Mn)", "program": "dft", "known_error": "On oxides and halides with a U in our tests, it told rightly whether a magnet has a net moment or is an antiferromagnet in 158 of 184, missed measured ordered moments by 0.3 μB on average, and gave an order to 10 of 11 that really have none. Its competing phases and elements may have used any of our builds. Put on one zero, their energies agreed within 0.13 meV per atom in nine of ten, but about one magnetic run in fifty ended in another state."}, "notes": ["The moments are spins alone, and a site's is that within a sphere whose radius is about 0.4 of its atom's shortest bond.", "A label such as Cl1 counts that element's sites, in the structure's order.", "In our tests on five chlorides and bromides, the gap in r²SCAN with a U was up to 1.5 eV too narrow."], "caution": "Some of these results are doubtful; see the notes after them.", "structure": {"cell": {"a": 5.801, "b": 6.115, "c": 8.517, "alpha": 76.85, "beta": 82.5, "gamma": 86.43}, "sites": [["K", "1a", 0, 0, 0], ["Mn", "1b", 0, 0, 0.5], ["H", "2i", 0.4348, 0.7265, 0.261], ["Cl", "2i", 0.0803, 0.2575, 0.6366], ["Cl", "2i", 0.1424, 0.2305, 0.2631], ["Cl", "2i", 0.3599, 0.8251, 0.5296], ["Cl", "2i", 0.4916, 0.709, 0.1121]], "relaxed_in": "r²SCAN+U+rVV10 (U = 1.7 eV on Mn)", "starting_structure": "a calculated one from the Alexandria database"}, "values": {"magnetic_order": "ferrimagnetic", "kind_of_order_is_decided_in_this_method": false, "net_moment_μB_per_formula_unit": 2.0, "magnetisation_T": 0.08, "site_moments_μB": {"Mn": 3.12, "Cl1": -0.07, "Cl2": -0.07, "Cl3": -0.4}, "list_of_orders": [{"order": "parallel spins on Mn with Cl3 opposed", "energy_meV_per_magnetic_atom": 0}, {"order": "spins opposed in none of the Mn–Mn pairs at 5.80 Å, none at 6.12 Å and all at 8.52 Å", "energy_meV_per_magnetic_atom": 0.0}, {"order": "spins opposed in none of the Mn–Mn pairs at 5.80 Å, all at 6.12 Å and none at 8.52 Å", "energy_meV_per_magnetic_atom": 1.7}, {"order": "spins opposed in none of the Mn–Mn pairs at 5.80 Å, none at 6.12 Å and all at 8.52 Å, with other directions of the spins on Cl (a net 1.0 μB per formula unit)", "energy_meV_per_magnetic_atom": 27}, {"order": "spins opposed in all of the Mn–Mn pairs at 5.80 Å, none at 6.12 Å and all at 8.52 Å", "energy_meV_per_magnetic_atom": 31}]}, "ground_state": {"method": "r²SCAN+U+rVV10", "program": "dft", "energy_above_hull_meV_per_atom": 97}, "notes_on_the_results": {"notes": ["By their coarse meshes of k-points, the list's energies can be several meV off.", "The magnetic order is undecided, since the lowest states are too close to rank with confidence. One of them has opposed spins and no net moment, and the values are for another.", "This is the lowest state found from 40 collinear starts. The list's distances and energies, per Mn, are from rougher runs with fewer k-points, on one structure close to the final one. With the two compared states relaxed and with the full k-points, the best other state lies within 0.1 meV per Mn of it. In the rougher runs, an opposed order at +1.7 meV per Mn has a gap in r²SCAN+U+rVV10 that is 0.06 eV wider than parallel spins'. Spins are opposed in all of the contacts between its Cl₂ radicals and their nearest Mn atoms, at 2.30 Å. In the list, each spin on Cl was started as it lies to its nearest metal spin in this state, unless it has other directions. Spins are parallel on the metal atoms, but some on Cl are opposed to them, so it's in effect a ferrimagnet. The list leaves out further states.", "The electrons with a U may settle in several states, and this is the lowest that a search found in this cell."]}}